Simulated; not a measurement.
{"formula": "NaBaAgGeS4", "space_group": "I-4", "property": "elastic stiffness", "method": {"name": "r²SCAN, from the stresses under strains of about 1% with the atoms relaxed, at 0 K", "program": "dft", "known_error": "In our tests of r²SCAN on semiconductors and insulators without moments, the bulk modulus was typically 6% from the measured one (167 crystals), and the shear modulus 4%, mostly too high (57)."}, "notes": ["The constants are the independent ones, in Voigt's notation, with x along a and y in the plane of a and b.", "The first three moduli are a polycrystal's, as Hill's means of Reuss's and Voigt's bounds, and they give the sound speeds and the Debye temperature. The hydrostatic bulk modulus is a single crystal's, in the limit of zero pressure. The minimum conductivity is Cahill's estimate of what vibrations alone would carry in the same solid fully disordered, at high temperature, and isn't the crystal's.", "An elastically stable crystal can still have unstable vibrations.", "The remaining notes are on the crystal's structure and ground state.", "r²SCAN puts Cu's and Ag's filled d levels too high, so such a compound's gap is typically 0.6 to 1.1 eV too narrow, and can close."], "values": {"bulk_modulus_GPa": 42.9, "shear_modulus_GPa": 17.8, "young_modulus_GPa": 47.0, "poisson_ratio": 0.32, "elastically_stable": true, "elastic_constants_GPa": {"C11": 77.8, "C12": 36.0, "C13": 28.8, "C33": 53.0, "C44": 17.6, "C66": 17.2, "C16": 4.0}, "density_g_per_cm3": 3.99, "hydrostatic_bulk_modulus_GPa": 41.8, "bulk_modulus_bounds_GPa": [41.8, 44.0], "shear_modulus_bounds_GPa": [17.5, 18.1], "universal_anisotropy_index": 0.23, "bulk_over_shear_modulus": 2.4, "young_moduli_along_x_y_z_GPa": [53.8, 53.8, 38.4], "linear_compressibilities_along_x_y_z_per_TPa": [5.53, 5.53, 12.9], "longitudinal_sound_speed_km_per_s": 4.09, "transverse_sound_speed_km_per_s": 2.12, "mean_sound_speed_km_per_s": 2.37, "debye_temperature_K": 243, "minimum_lattice_thermal_conductivity_W_per_m_K": 0.55}, "structure": {"cell": {"a": 6.988, "c": 8.002}, "sites": [["Na", "2a", 0, 0, 0], ["Ag", "2b", 0, 0, 0.5], ["Ba", "2c", 0, 0.5, 0.25], ["Ge", "2d", 0, 0.5, 0.75], ["S", "8g", 0.1777, 0.3054, 0.5945]], "relaxed_in": "r²SCAN", "starting_structure": "a calculated one from the Open Quantum Materials Database"}, "ground_state": {"method": "r²SCAN", "program": "dft", "energy_above_hull_meV_per_atom": 3, "magnetic_order": "none"}, "run_times": {"this_property": ["r²SCAN relaxation in a fixed cell for the elastic constants, 4 runs (8 atoms, 108 k-points): from 11 s (4 steps) to 48 s (6 steps) on 16 vCPUs (Intel Xeon), summing to 1.9 min.", "r²SCAN relaxation in a fixed cell for the elastic constants (8 atoms, 108 k-points, 1 step): 10 s on 4 vCPUs (Intel Xeon).", "Together these used 31 vCPU-minutes."]}}